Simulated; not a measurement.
{"formula": "Ca4ScGa5", "space_group": "P4/mmm", "property": "relaxed structure and formation energy", "method": {"name": "r²SCAN", "program": "dft", "known_error": "On alloys and other crystals with few anions or none in our tests, it missed measured formation enthalpies by 0.05 eV per atom and volumes by 1.5% on average. Its competing phases and elements may have used any of our builds. Put on one zero, their energies agreed within 0.13 meV per atom in nine of ten, but about one magnetic run in fifty ended in another state."}, "notes": ["A learned potential took the relaxation's first steps, and DFT finished it. No distortion of lower symmetry was looked for, except any that an order of spins or orbitals brings, so the crystal may be unstable against one.", "The hull is built from a list of measured and predicted phases of these elements, in the same method. Most of those were relaxed by a learned potential and then loosely by DFT, which in a few left the potential's cell as it was.", "In our tests the cohesive energies of 22 transition metals missed by 0.4 eV per atom on average, and a compound carries its elements' errors in proportion.", "The states at the Fermi level are averaged over about 0.1 eV.", "A label such as Ca1 counts that element's sites, in the structure's order.", "The formation energy is relative to fcc Ca, hcp Sc (ferromagnetic in r²SCAN, unlike the real metal; the moments lower that metal by about 40 meV per Sc atom) and α-Ga.", "Our list of phases has no other structure of this formula, so none was compared."], "structure": {"cell": {"a": 3.569, "c": 18.065}, "sites": [["Ca", "2g", 0, 0, 0.1892], ["Ca", "2g", 0, 0, 0.3974], ["Sc", "1a", 0, 0, 0], ["Ga", "1d", 0.5, 0.5, 0.5], ["Ga", "2h", 0.5, 0.5, 0.0798], ["Ga", "2h", 0.5, 0.5, 0.2945]], "relaxed_in": "r²SCAN", "before_relaxation": {"source": "a calculated one from the Alexandria database", "space_group": "P4/mmm", "cell": {"a": 3.601, "c": 18.064}, "sites": [["Ca", "2g", 0, 0, 0.1917], ["Ca", "2g", 0, 0, 0.3967], ["Sc", "1a", 0, 0, 0], ["Ga", "1d", 0.5, 0.5, 0.5], ["Ga", "2h", 0.5, 0.5, 0.083], ["Ga", "2h", 0.5, 0.5, 0.2948]]}}, "values": {"formation_energy_eV_per_atom": -0.509, "energy_above_hull_meV_per_atom": 55, "cohesive_energy_eV_per_atom": 3.16, "band_gap_eV": 0.0, "states_at_fermi_level_per_eV_per_atom": 0.42, "unenhanced_sommerfeld_coefficient_mJ_per_K2_per_mol_of_atoms": 0.99, "density_g_per_cm3": 4.0, "volume_Å3_per_atom": 23.01, "magnetic_order": "none", "dimensions_of_bonding": 3, "is_polar": false, "nearest_neighbours_Å": {"Ga–Ga": 2.88, "Sc–Ga": 2.91, "Ca–Ga": 3.13}, "neighbours": {"Ca1": "8 Ga (4 at 3.16 and 4 at 3.21 Å), 1 Sc at 3.42 Å and 4 Ca at 3.57 Å", "Ca2": "8 Ga at 3.13 Å and 4 Ca at 3.57 Å", "Sc": "8 Ga at 2.91 Å, 2 Ca at 3.42 Å and 4 Sc at 3.57 Å", "Ga1": "8 Ca at 3.13 Å", "Ga2": "1 Ga at 2.88 Å, 4 Sc at 2.91 Å and 4 Ca at 3.21 Å", "Ga3": "8 Ca (4 at 3.13 and 4 at 3.16 Å)"}, "lowest_mixture_of_other_formulas": [{"formula": "CaGa", "space_group": "Cmcm", "share_of_atoms": 0.8, "formation_energy_eV_per_atom": -0.534, "structure_is_from": "the Materials Project"}, {"formula": "ScGa", "space_group": "Cmcm", "share_of_atoms": 0.2, "formation_energy_eV_per_atom": -0.683, "structure_is_from": "the Materials Project"}], "energy_above_that_mixture_meV_per_atom": 55}, "notes_on_the_results": {"notes": ["No lower state came from starting with parallel or opposed spins."]}, "run_times": {"relaxation_and_ground_state": ["The learned potential PET-MAD, first guess at the structure, which DFT may not use (10 atoms): 14 s on 4 vCPUs (AMD EPYC).", "r²SCAN single point, 7 runs (10 atoms): from 7 s (162 k-points, light settings) to 28 s (392 k-points) on 4 vCPUs, summing to 1.7 min.", "r²SCAN single point, 4 runs (20 atoms, spin-polarised, light settings): from 8 s (81 k-points) to 12 s (72 k-points) on 16 vCPUs (AMD EPYC), summing to 39 s.", "r²SCAN relaxation (10 atoms, 162 k-points, 4 steps): 14 s on 4 vCPUs (AMD EPYC).", "r²SCAN single point with band energies (10 atoms, 256 k-points, bands at 124 k-points): 12 s on 16 vCPUs (AMD EPYC).", "Together these used 22 vCPU-minutes."]}}